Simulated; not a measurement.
{"material": "amorphous As₁₆Ge₁₄Se₇₀", "nominal_atomic_percent": {"As": 16.0, "Ge": 14.0, "Se": 70.0}, "how_its_cells_were_made": "A learned potential (a NEP) cooled 6 melts of about 100 atoms (starting temperature 1200 K) at 0.7 K/ps, under 0.3 GPa, and another, PET-MAD, annealed them. VASP, in r²SCAN+rVV10 without spin, then relaxed each glass's atoms and volume at 0 K. The melts were cooled under a load, which was chosen to bring six trial glasses near their measured densities. So fast a quench leaves more disorder than a real glass has, and the composition may really crystallise or unmix.", "cell": "Number 5 of 6. One cell's values scatter about the glass's.", "atoms_in_the_cell": {"As": 16, "Ge": 14, "Se": 70}, "structure": {"method": "A learned potential's quench, last relaxed in r²SCAN+rVV10 by our DFT code.", "cubic_cell_side_angstrom": 14.361, "positions_angstrom": {"As": [[11.96, 3.4, 12.06], [9.24, 1.74, 11.62], [1.3, 12.08, 4.85], [13.22, 0.08, 0.66], [13.44, 11.62, 7.43], [3.63, 6.25, 1.05], [12.0, 11.23, 4.3], [6.01, 10.61, 7.61], [9.69, 11.25, 13.84], [2.68, 0.72, 10.71], [5.36, 5.48, 12.37], [8.28, 0.45, 0.37], [0.04, 1.34, 8.71], [1.64, 4.13, 10.3], [9.81, 13.99, 7.8], [5.67, 7.95, 10.02]], "Ge": [[6.81, 3.2, 0.68], [1.52, 6.8, 3.72], [7.23, 0.89, 5.53], [4.09, 12.97, 12.94], [8.85, 9.9, 2.8], [12.41, 8.09, 12.96], [6.12, 4.38, 5.64], [4.45, 1.83, 3.67], [8.24, 6.19, 8.15], [14.03, 11.39, 10.78], [6.89, 7.95, 5.41], [2.42, 13.78, 1.61], [12.94, 2.76, 2.36], [12.61, 5.49, 4.53]], "Se": [[7.85, 12.02, 12.47], [11.7, 4.56, 1.43], [2.37, 10.84, 6.68], [13.9, 6.26, 12.6], [7.0, 10.06, 4.3], [3.74, 2.9, 10.47], [4.32, 12.19, 6.91], [5.58, 12.43, 0.36], [2.19, 7.94, 9.02], [2.79, 8.69, 3.01], [10.32, 0.41, 13.4], [9.54, 12.83, 10.98], [10.64, 7.23, 14.33], [2.27, 0.94, 3.44], [2.05, 6.09, 5.9], [9.04, 7.39, 6.26], [8.95, 11.98, 1.65], [13.58, 9.14, 10.07], [9.1, 13.77, 5.53], [5.28, 7.9, 12.42], [2.37, 8.3, 0.73], [13.99, 13.47, 5.97], [4.9, 3.49, 2.04], [8.76, 12.06, 8.86], [13.76, 9.78, 14.01], [4.11, 3.09, 5.66], [11.41, 8.89, 10.97], [0.07, 2.18, 0.63], [2.03, 11.64, 10.51], [6.59, 1.56, 13.34], [11.83, 0.69, 2.57], [14.19, 10.17, 4.46], [13.05, 11.71, 12.91], [12.41, 5.87, 6.83], [3.24, 4.98, 13.41], [12.7, 5.32, 10.8], [8.34, 1.42, 8.51], [2.14, 0.13, 8.43], [2.81, 0.44, 13.88], [7.6, 8.49, 1.34], [1.96, 4.99, 2.29], [5.92, 14.34, 3.79], [3.14, 5.84, 9.28], [11.32, 1.84, 10.33], [6.91, 5.45, 14.25], [11.24, 11.04, 6.59], [0.82, 3.56, 8.13], [6.16, 5.06, 7.91], [9.9, 4.69, 8.96], [6.26, 0.72, 7.68], [2.76, 10.98, 12.66], [8.0, 3.09, 5.04], [8.74, 2.38, 1.72], [9.61, 3.96, 12.46], [3.84, 11.87, 1.86], [6.04, 6.18, 4.06], [0.28, 12.8, 1.81], [5.43, 10.34, 9.97], [0.21, 1.55, 11.1], [12.79, 12.88, 9.39], [5.11, 8.51, 6.88], [8.08, 7.57, 10.07], [8.86, 8.69, 13.74], [10.54, 5.15, 3.39], [13.83, 3.43, 4.43], [10.95, 3.97, 7.03], [13.58, 7.27, 3.35], [10.95, 9.12, 3.51], [5.06, 13.69, 10.96], [0.79, 7.7, 7.11]]}}, "density": {"method": "The volume that VASP's r²SCAN+rVV10 gave after the learned potential's quench.", "known_error": "It was about 4% under the measured density in 32 chalcogenide glasses and films.", "g_per_cm3": 4.34}, "thermal_conductivity": {"method": "Calculated by the harmonic theory of Allen and Feldman, in r²SCAN+rVV10 without spin, by our plane-wave PAW DFT code. That relaxed the cell's atoms again at its volume, to 0.003 eV/Å, and found its force constants by perturbation theory, at 300 eV and Γ. They were interpolated to 4×4×4 wavevectors, with the long-ranged forces of the Born charges. A mode's diffusivity sums its couplings to the others by the heat flux, and we gave that sum's delta function a Gaussian's standard deviation of 0.38 meV, which is four spacings of the lower half of the modes. The modes have Bose–Einstein statistics, and the structure is frozen at every temperature. Anharmonicity, the long free paths of sound waves, any electrons' heat and a film's interfaces are left out.", "known_error": "It usually reads low, and it failed its check on changes. For about 35 chalcogenide glasses and films at room temperature, it gave a median of about 0.75 of the measured value, and 0.6 to 1.15 for eight in ten. Most bulk selenides read about 0.7, as did Ge₂Sb₂Te₅, the best-measured film, while one laboratory's films and two Te-rich glasses mostly read high. It followed the changes among bulk Ge–Ga–Se glasses, but among like tellurides it did worse than assuming none. Other temperatures are unchecked, and many such glasses soften or crystallise below 600 K.", "at_300_k_w_per_m_k": 0.144, "along_x_y_and_z_at_300_k_w_per_m_k": [0.132, 0.14, 0.16], "by_temperature_w_per_m_k": {"100 K": 0.13, "150 K": 0.137, "200 K": 0.141, "250 K": 0.143, "300 K": 0.144, "400 K": 0.145, "500 K": 0.146, "600 K": 0.146}}, "dielectric_response": {"method": "Perturbation theory in r²SCAN+rVV10 by our DFT code, on one shifted k-point, with the ions' part from the harmonic modes at Γ. One soft mode can dominate that part in a cell.", "known_error": "These weren't checked against measurements, and defect levels in a quenched cell's gap can inflate them. In 99 chalcogenide cells the electronic constant was a median 6% above that of a method in VASP, and the static one 9%.", "electronic_dielectric_constant": 7.38, "static_dielectric_constant": 12.8, "mean_born_charges_e": {"As": 1.89, "Ge": 2.46, "Se": -0.92}}, "run_times": ["r²SCAN+rVV10 relaxation, perturbation theory with a field and Allen–Feldman sums in our DFT code (100 atoms): 1,039 s on 16 vCPUs (AMD EPYC)."]}